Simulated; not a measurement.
{"series": "The ions of MCl4(OH), in the gas", "what_changes": "the central atom, M", "about": "These values are gathered from the members' own records, and the series may have further members that aren't given here. A pair of members is compared in the methods that have both. The methods disagree on it if two put it in opposite orders, each by more than any stated margin, and it's otherwise too close to tell if one is within that margin. Signs are counted likewise. A percentage is null where the mean size is within the margin. Agreement between methods doesn't show that they're right.", "quantities": [{"quantity": "the vertical ionisation energy, in eV", "methods_and_checks": ["Single points in PySCF, in a triple-zeta basis with diffuse functions (quadruple zeta for CCSD(T)), on ωB97X-D3(BJ) structures, with a shared spin–orbit shift and, unless the value is vertical, zero-point energy. A member may never have been made. The check that follows covers only the members that are marked as within it. On 24 measured vertical ionisation energies of transition metals' compounds (d⁰ and d¹⁰ halides and oxides, metallocenes and two carbonyls), ωB97M-V is off by a mean of 0.22 eV (2.3%), which passes the limit of 5% that was set beforehand, as do its trends."], "members": [{"member": "TaCl4(OH)", "ωB97M-V": 11.28, "PBE0-D3(BJ)": 10.81, "r²SCAN-D4": 10.51, "B2GP-PLYP-D3(BJ)": 11.21, "CCSD(T)": 11.25}, {"member": "MoCl4(OH)", "note": "ωB97M-V is 0.40 eV from CCSD(T) for this value, so the main value is unsure. CCSD(T) is unsure, since its triples move it by 0.70 eV for this value.", "ωB97M-V": 9.53, "PBE0-D3(BJ)": 9.21, "r²SCAN-D4": 8.82, "B2GP-PLYP-D3(BJ)": 8.84, "CCSD(T)": 9.13}, {"member": "WCl4(OH)", "ωB97M-V": 8.9, "PBE0-D3(BJ)": 8.61, "r²SCAN-D4": 8.32, "B2GP-PLYP-D3(BJ)": 8.42, "CCSD(T)": 8.61}], "agreement": {"margin": 0.05, "all methods": {"on_each_member's_sign": {"agree": 3, "disagree": 0}, "on_each_pair's_order": {"agree": 3, "disagree": 0}}, "PBE0-D3(BJ) against ωB97M-V": {"on_each_member's_sign": {"agree": 3, "disagree": 0}, "on_each_pair's_order": {"agree": 3, "disagree": 0}, "mean_difference": -0.36, "mean_absolute_difference_as_percent_of_the_mean_size": 3.6, "mean_absolute_difference_in_changes_between_members_as_percent_of_their_mean_size": 7.6}, "r²SCAN-D4 against ωB97M-V": {"on_each_member's_sign": {"agree": 3, "disagree": 0}, "on_each_pair's_order": {"agree": 3, "disagree": 0}, "mean_difference": -0.687, "mean_absolute_difference_as_percent_of_the_mean_size": 6.9, "mean_absolute_difference_in_changes_between_members_as_percent_of_their_mean_size": 8.0}, "B2GP-PLYP-D3(BJ) against ωB97M-V": {"on_each_member's_sign": {"agree": 3, "disagree": 0}, "on_each_pair's_order": {"agree": 3, "disagree": 0}, "mean_difference": -0.413, "mean_absolute_difference_as_percent_of_the_mean_size": 4.2, "mean_absolute_difference_in_changes_between_members_as_percent_of_their_mean_size": 26.1}, "CCSD(T) against ωB97M-V": {"on_each_member's_sign": {"agree": 3, "disagree": 0}, "on_each_pair's_order": {"agree": 3, "disagree": 0}, "mean_difference": -0.24, "mean_absolute_difference_as_percent_of_the_mean_size": 2.4, "mean_absolute_difference_in_changes_between_members_as_percent_of_their_mean_size": 15.5}}}, {"quantity": "the adiabatic ionisation energy, in eV", "methods_and_checks": ["Single points in PySCF, in a triple-zeta basis with diffuse functions (quadruple zeta for CCSD(T)), on ωB97X-D3(BJ) structures, with a shared spin–orbit shift and, unless the value is vertical, zero-point energy. A member may never have been made. Each ion has the lowest form that any start reached. Other isomers weren't searched for, and may lie lower. The check that follows covers only the members that are marked as within it. On 23 measured adiabatic ionisation energies of transition metals' compounds (small oxides, carbonyls, Cp compounds and three monofluorides), ωB97M-V is off by a mean of 0.22 eV (2.9%), which passes the limit of 5% that was set beforehand, as do its trends."], "members": [{"member": "TaCl4(OH)", "ωB97M-V": 10.02, "PBE0-D3(BJ)": 9.86, "r²SCAN-D4": 9.83, "B2GP-PLYP-D3(BJ)": 9.98, "CCSD(T)": 10.08}, {"member": "MoCl4(OH)", "ωB97M-V": 9.22, "PBE0-D3(BJ)": 8.99, "r²SCAN-D4": 8.73, "B2GP-PLYP-D3(BJ)": 8.69, "CCSD(T)": 8.93}, {"member": "WCl4(OH)", "ωB97M-V": 8.55, "PBE0-D3(BJ)": 8.31, "r²SCAN-D4": 8.11, "B2GP-PLYP-D3(BJ)": 8.16, "CCSD(T)": 8.36}], "agreement": {"margin": 0.05, "all methods": {"on_each_member's_sign": {"agree": 3, "disagree": 0}, "on_each_pair's_order": {"agree": 3, "disagree": 0}}, "PBE0-D3(BJ) against ωB97M-V": {"on_each_member's_sign": {"agree": 3, "disagree": 0}, "on_each_pair's_order": {"agree": 3, "disagree": 0}, "mean_difference": -0.21, "mean_absolute_difference_as_percent_of_the_mean_size": 2.3, "mean_absolute_difference_in_changes_between_members_as_percent_of_their_mean_size": 5.4}, "r²SCAN-D4 against ωB97M-V": {"on_each_member's_sign": {"agree": 3, "disagree": 0}, "on_each_pair's_order": {"agree": 3, "disagree": 0}, "mean_difference": -0.373, "mean_absolute_difference_as_percent_of_the_mean_size": 4.0, "mean_absolute_difference_in_changes_between_members_as_percent_of_their_mean_size": 20.4}, "B2GP-PLYP-D3(BJ) against ωB97M-V": {"on_each_member's_sign": {"agree": 3, "disagree": 0}, "on_each_pair's_order": {"agree": 3, "disagree": 0}, "mean_difference": -0.32, "mean_absolute_difference_as_percent_of_the_mean_size": 3.5, "mean_absolute_difference_in_changes_between_members_as_percent_of_their_mean_size": 33.3}, "CCSD(T) against ωB97M-V": {"on_each_member's_sign": {"agree": 3, "disagree": 0}, "on_each_pair's_order": {"agree": 3, "disagree": 0}, "mean_difference": -0.14, "mean_absolute_difference_as_percent_of_the_mean_size": 1.9, "mean_absolute_difference_in_changes_between_members_as_percent_of_their_mean_size": 23.8}}}, {"quantity": "the adiabatic electron affinity, in eV", "methods_and_checks": ["Single points in PySCF, in a triple-zeta basis with diffuse functions (quadruple zeta for CCSD(T)), on ωB97X-D3(BJ) structures, with a shared spin–orbit shift and, unless the value is vertical, zero-point energy. A member may never have been made. Each ion has the lowest form that any start reached. Other isomers weren't searched for, and may lie lower. The check that follows covers only the members that are marked as within it. On 36 measured adiabatic electron affinities of transition metals' compounds (mostly oxides and carbonyls, with only two halides), ωB97M-V is off by a mean of 0.20 eV (9.8%), which passes the limit of 12% that was set beforehand, as do its trends."], "members": [{"member": "TaCl4(OH)", "ωB97M-V": 2.45, "PBE0-D3(BJ)": 2.23, "r²SCAN-D4": 2.08, "B2GP-PLYP-D3(BJ)": 2.21, "CCSD(T)": 2.34}, {"member": "MoCl4(OH)", "ωB97M-V": 4.17, "PBE0-D3(BJ)": 3.9, "r²SCAN-D4": 3.69, "B2GP-PLYP-D3(BJ)": 3.83, "CCSD(T)": 4.03}, {"member": "WCl4(OH)", "ωB97M-V": 3.28, "PBE0-D3(BJ)": 3.04, "r²SCAN-D4": 2.88, "B2GP-PLYP-D3(BJ)": 3.03, "CCSD(T)": 3.21}], "agreement": {"margin": 0.05, "all methods": {"on_each_member's_sign": {"agree": 3, "disagree": 0}, "on_each_pair's_order": {"agree": 3, "disagree": 0}}, "PBE0-D3(BJ) against ωB97M-V": {"on_each_member's_sign": {"agree": 3, "disagree": 0}, "on_each_pair's_order": {"agree": 3, "disagree": 0}, "mean_difference": -0.243, "mean_absolute_difference_as_percent_of_the_mean_size": 7.4, "mean_absolute_difference_in_changes_between_members_as_percent_of_their_mean_size": 2.9}, "r²SCAN-D4 against ωB97M-V": {"on_each_member's_sign": {"agree": 3, "disagree": 0}, "on_each_pair's_order": {"agree": 3, "disagree": 0}, "mean_difference": -0.417, "mean_absolute_difference_as_percent_of_the_mean_size": 12.6, "mean_absolute_difference_in_changes_between_members_as_percent_of_their_mean_size": 6.4}, "B2GP-PLYP-D3(BJ) against ωB97M-V": {"on_each_member's_sign": {"agree": 3, "disagree": 0}, "on_each_pair's_order": {"agree": 3, "disagree": 0}, "mean_difference": -0.277, "mean_absolute_difference_as_percent_of_the_mean_size": 8.4, "mean_absolute_difference_in_changes_between_members_as_percent_of_their_mean_size": 5.8}, "CCSD(T) against ωB97M-V": {"on_each_member's_sign": {"agree": 3, "disagree": 0}, "on_each_pair's_order": {"agree": 3, "disagree": 0}, "mean_difference": -0.107, "mean_absolute_difference_as_percent_of_the_mean_size": 3.2, "mean_absolute_difference_in_changes_between_members_as_percent_of_their_mean_size": 4.1}}}, {"quantity": "the peak of the total cross section for ionisation by electrons, in Å²", "methods_and_checks": ["The binary-encounter-Bethe (BEB) model, on PySCF's Hartree–Fock orbitals with its threshold moved to DFT's ionisation energy, or on G₀W₀'s levels from ωB97X-D3(BJ). Both have core potentials beyond Ne. On 1 measured peak cross section of a transition metal's compound, BEB on Hartree–Fock's levels is off by 0.30 Å² (2.0%), but that is too few to judge."], "members": [{"member": "TaCl4(OH)", "BEB on Hartree–Fock's levels": 16.8, "BEB on G₀W₀'s levels": 19.6}, {"member": "MoCl4(OH)", "BEB on Hartree–Fock's levels": 17.1, "BEB on G₀W₀'s levels": 20.3}, {"member": "WCl4(OH)", "BEB on Hartree–Fock's levels": 17.2, "BEB on G₀W₀'s levels": 20.4}], "agreement": {"BEB on G₀W₀'s levels against BEB on Hartree–Fock's levels": {"on_each_member's_sign": {"agree": 3, "disagree": 0}, "on_each_pair's_order": {"agree": 3, "disagree": 0}, "mean_difference": 3.07, "mean_absolute_difference_as_percent_of_the_mean_size": 18.0, "mean_absolute_difference_in_changes_between_members_as_percent_of_their_mean_size": 100.0}}}, {"quantity": "the mean static electronic polarisability, in Å³", "methods_and_checks": ["ωB97M-V without its VV10 term, in PySCF, with all electrons in x2c-TZVPPall and diffuse functions. The polarisability is the electronic part alone, from the dipole in small static fields. The check that follows covers only the members that are marked as within it. On 16 measured polarisabilities (of hydrides, halides, three metallocenes and OsO4), ωB97M-V is off by a mean of 0.31 Å³ (3.6%), which passes the limit of 6% that was set beforehand, as do its trends."], "members": [{"member": "TaCl4(OH)", "ωB97M-V": 15.7}, {"member": "MoCl4(OH)", "ωB97M-V": 17.4}, {"member": "WCl4(OH)", "ωB97M-V": 16.6}]}]}